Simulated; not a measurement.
{"formula": "Ca2Y", "space_group": "Cmcm", "property": "magnetic moments under pressure", "method": {"name": "r²SCAN, from cells of slightly less and more volume with the shape and atoms relaxed, at 0 K", "program": "dft", "known_error": "In our tests of r²SCAN on three strongly magnetic metals, the net moment's fall with pressure was within 12% of the measured one in two of them, but three times too small in YFe₂, and in 29 crystals whose d ln m/d ln V was 1 or more, another meta-GGA found no magnetic order in half, and typically differed by a factor of two in the rest."}, "notes": ["The remaining notes are on the crystal's structure and ground state.", "r²SCAN can give a metal moments that are too large, or that the real one lacks, and can choose the wrong order."], "caution": "The crystal's structure or ground state is in some doubt; see the notes after the results.", "values": {"log_moment_slope_with_log_volume": 0.12, "hydrostatic_bulk_modulus_GPa": 23.5}, "structure": {"cell": {"a": 3.794, "b": 20.106, "c": 6.105}, "sites": [["Ca", "4c", 0, 0.061, 0.25], ["Ca", "4c", 0, 0.3815, 0.25], ["Y", "4c", 0, 0.7246, 0.25]], "relaxed_in": "r²SCAN", "starting_structure": "a calculated one from the Alexandria database"}, "ground_state": {"method": "r²SCAN", "program": "dft", "energy_above_hull_meV_per_atom": 65, "magnetic_order": "antiferromagnetic"}, "notes_on_the_results": {"notes": ["With 2% less and more volume (steps of 0.02 in ln V), and the shape and atoms relaxed, in the same magnetic order, the pressure changes by +0.49 and −0.45 GPa, which is a bulk modulus of 23.5 GPa. Each 1% of volume changes a by 0.30%, b by 0.35% and c by 0.35%.", "The integral of the spin density's size, which is 0.52 μB per atom, changes by −0.33% when squeezed and by +0.13% when stretched, so d ln m/d ln V is 0.12.", "The remaining notes are on the crystal's structure and ground state.", "Another structure of this formula, one built by analogy in space group P-3m1, lies 26 meV per atom below the crystal.", "In its magnetic order, a distortion strains the crystal by up to 0.6% and shifts atoms by up to 0.04 Å, which is averaged out in the structure that is given."]}, "run_times": {"this_property": ["r²SCAN relaxation in a fixed cell, 7 runs (12 atoms, 240 k-points, spin-polarised): from 88 s to 3.7 min (both of those: 3 steps) on 16 vCPUs (Intel Xeon), summing to 17 min."]}}